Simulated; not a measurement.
{"formula": "CsTl(BH4)2", "space_group": "R-3m", "property": "effective masses", "method": {"name": "r²SCAN without spin–orbit coupling or phonons, as the bare bands' conductivity masses, averaged over each edge's carriers at 300 K", "program": "The DFT code and BoltzTraP2 26.3.1", "known_error": "Without spin–orbit coupling, masses in compounds of Tl, Pb, Bi, Po or At can be far off, and in our tests on two lead chalcogenides were about four times the measured ones or more."}, "notes": ["A carrier's mass is the harmonic mean over directions.", "The distance to the next band is the least at one k-point, among the states within 0.1 eV of the edge.", "Spin–orbit coupling on its heavy atoms can change the masses markedly.", "Coordinates of k are in the reciprocal axes of the conventional cell.", "The remaining notes are on the crystal's structure and ground state.", "The gap in r²SCAN is typically 20 to 30% too narrow, by our tests.", "With spin–orbit coupling a gap in r²SCAN is usually too narrow, so it needn't be nearer the real one than the gap without."], "values": {"electron_mass_mₑ": 1.2, "electron_masses_by_direction_mₑ": {"in the ab plane": 0.99, "along c": 1.9}, "electron_density_of_states_mass_mₑ": 2.3, "effective_density_of_conduction_states_at_300_K_per_cm3": 8.5e+19, "conduction_bottom_at": "zone-boundary point k = (0, 0, 1.5)", "distance_to_the_next_conduction_band_eV": 0.63, "hole_mass_mₑ": 2.6, "hole_masses_by_direction_mₑ": {"in the ab plane": 2.0, "along c": 6.8}, "hole_density_of_states_mass_mₑ": 7.9, "effective_density_of_valence_states_at_300_K_per_cm3": 5.6e+20, "valence_top_at": "near k = (0.3, 0.3, 1.5)", "distance_to_the_next_valence_band_eV": 0.61}, "structure": {"cell": {"a": 5.018, "c": 24.082}, "sites": [["Cs", "3a", 0, 0, 0], ["Tl", "3b", 0, 0, 0.5], ["B", "6c", 0, 0, 0.2435], ["H", "6c", 0, 0, 0.2945], ["H", "18h", 0.1332, 0.8668, 0.7734]], "relaxed_in": "r²SCAN", "starting_structure": "a calculated one from the Alexandria database"}, "ground_state": {"method": "r²SCAN", "program": "dft", "energy_above_hull_meV_per_atom": 10, "magnetic_order": "none"}, "notes_on_the_results": {"notes": ["The valence band comes within 0.02 eV of its top at the zone-boundary point k = (0, 0, 1.5) too."]}, "run_times": {"this_property": ["r²SCAN single point with band energies, 2 runs (12 atoms, 64 k-points): 8 s (bands at 1 k-point) and 11 s (bands at 40 k-points) on 4 vCPUs (Intel Xeon).", "r²SCAN single point with band energies, 4 runs (12 atoms, 64 k-points): from 9 s (bands at 260 k-points) to 12 s (bands at 320 k-points) on 16 vCPUs (Intel Xeon), summing to 39 s.", "BoltzTraP2, band interpolation and Boltzmann transport (12 atoms, 2 bands, 525 irreducible k-points): 5 s on 4 vCPUs (AMD EPYC).", "Together these used 12 vCPU-minutes."]}}